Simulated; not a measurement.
{"property": "the formation energy and dipole of a step, from a vicinal face", "crystal": "bcc W", "terrace": "(110)", "step": "the step along [1-10]", "vicinal_face": "(7 7 -2)", "PBEsol_sizes_ang": {"terraces' width": 11.05, "step's period": 4.46, "step's height": 2.23}, "series": ["The step along [1-10] on W(110), by the terraces' width", "The step along [1-10] between (110) terraces, on the (7 7 -2) faces of bcc crystals, by the crystal"], "method": "Plane-wave PAW DFT in VASP 6.6.1, in r²SCAN+rVV10, PBEsol, RPBE and LDA, with the dataset W_sv (made for PBE), a cutoff of 400 eV and 0.3 eV of first-order Methfessel–Paxton smearing, from which the energies are extrapolated to none. In rVV10, b is 11.95. PBEsol relaxed the atoms, keeping their symmetry, until no force passed 0.007 eV/Å, with rough real-space projectors and 16 k-points in the whole zone. Each method's energy is a single point on that structure, stretched to the method's own bulk lattice, on 80 k-points in PBEsol and as dense a mesh in the others. Each slab's energy includes a small correction for the truncation of its Ewald sum. The runs have no spin. There is no spin–orbit, zero-point or thermal term. No reconstruction was tried, though some real faces and edges have one.", "definitions": "A vicinal face is a regular staircase of terraces and steps, each one layer high. The step's energy is the face's energy less that of its terraces, for each period or length of step, so it includes the steps' interaction at this spacing. The terraces' part is read from a straight line through the energies of relaxed flat slabs of 4 to 12 layers, whose single points have 1505 k-points, at as many W atoms for the area projected on the terrace. That fit, and the mean that gives the terrace's work function, weight the thicker slabs more. The dipole is the fall in the work function from the flat terrace's, times the face's area for each period of step and the vacuum's permittivity, and is positive with its positive end outward. Each slab was cut from the bulk crystal with a centre of inversion, so that its two faces are alike, and no atom is held. Lengths are in Å, and atoms are listed from the outermost in. Neighbours are those within 3.28 Å as cut. An atom's move and the mean change in its distances to them are from the slab as cut. Its d centre is the mean energy of its filled d states, relative to the Fermi level.", "known_errors": "This method missed our check against 13 measured step energies, some of which are free energies at high temperature. r²SCAN+rVV10's median error was 17% (PBEsol 11%, LDA 14%, RPBE 41%), within our mark of 20%, but only 61% of clearly different pairs came in the right order, where we asked for 80%. Its eight values on Cu, Ag, Pt and Pb were all within 20%, and two on TiN(100) within 31%. On Nb(110) it was five times the measured value, whose surface probably held oxygen. Its dipoles were 28% under the measured one on Cu(111), and 76% under on Pt(111). In PBEsol tests, steps' energies on Cu(111), Cu(100), Ru(0001), Mo(110) and Ir(111) stayed within ±1.5% in slabs 16 to 24 Å thick. Al's were up to 17% higher at 18 Å than at 24 Å with a denser k-mesh and wider smearing, and their dipoles were up to 3.5 times as large, or of the other sign. From 24 to 36 Å, four of Al's then stayed within ±3%, though their dipoles still moved by 10 to 28%. One on Ir(110) varied by ±9% from 18 to 30 Å, one on Pb(100) by ±10% from 18 to 24 Å, and one on Pb(111) by ±13% from 18 to 36 Å. On wide terraces of Cu and Ag, a k-mesh 1.7 times as dense each way moved them by 1 to 3%. Relaxing in each method moved those on Cu, Ru, Mo and TiN(100) by at most 0.5%. None of 13 steps found a lower structure when shaken in a cell twice as long.", "step_energy_meV_per_period": {"r²SCAN+rVV10": 1104, "PBEsol": 1050, "RPBE": 921, "LDA": 1051}, "step_energy_meV_per_ang": {"r²SCAN+rVV10": 246.4, "PBEsol": 235.3, "RPBE": 203.7, "LDA": 236.6}, "agreement": "The methods agree on its sign, and their range is 18% of their mean.", "changes_in_PBEsol's_energy_per_period_in_numerical_checks": {"a slab about 13 Å thick in place of 18": "+42 meV (4%)", "a k-mesh about 1.25 times as coarse each way": "-4 meV (0%)", "the two flat slabs of the nearest thicknesses in place of the line through all": "-4 meV (0%)"}, "trial_with_spin": "In r²SCAN+rVV10, on the relaxation's k-mesh and begun with 1 μB on each transition-metal atom, the thinner slab kept no moment over 0.05 μB.", "vicinal_face's_surface_energy_J_per_m2": {"r²SCAN+rVV10": 4.138, "PBEsol": 3.838, "RPBE": 3.325, "LDA": 3.897}, "vicinal_face's_work_function_eV": {"r²SCAN+rVV10": 4.66, "PBEsol": 4.61, "RPBE": 4.38, "LDA": 4.79}, "step_dipole_debye_per_period": {"r²SCAN+rVV10": 0.416, "PBEsol": 0.379, "RPBE": 0.381, "LDA": 0.36}, "change_in_PBEsol's_dipole_on_the_thinner_slab": "-0.002 debye (1%)", "in_PBEsol": {"missing_neighbours_per_period_beyond_the_terraces'": 4.0, "estimate_from_the_terrace's_energy_and_square_roots_of_neighbour_counts_meV_per_period": 1792, "fall_in_the_step's_energy_by_relaxation_meV_per_period": 437, "slab": {"face": "(7 7 -2)", "atoms": {"W": 56}, "thickness_in_the_terrace's_layers": 8.0, "cell_ang": [[4.464, 0.0, 0.0], [0.0, 11.271, 0.0], [0.0, 0.0, 29.2]], "upper_face's_atoms_that_lack_neighbours": ["W at 3.35 8.59 22.98; 7 neighbours; moved by +0.00 -0.14 -0.22; bonds -4.0%; d centre -2.11 eV", "W at 1.12 7.13 22.74; 9 neighbours; moved by +0.00 -0.05 -0.14; bonds -2.1%; d centre -2.43 eV", "W at 3.35 5.58 22.46; 10 neighbours; moved by +0.00 -0.05 -0.11; bonds -1.7%; d centre -2.51 eV", "W at 1.12 4.09 22.18; 10 neighbours; moved by +0.00 +0.01 -0.07; bonds -1.3%; d centre -2.41 eV", "W at 3.35 2.55 21.87; 10 neighbours; moved by +0.00 +0.01 -0.08; bonds -1.2%; d centre -2.43 eV", "W at 1.12 1.03 21.58; 10 neighbours; moved by +0.00 +0.03 -0.05; bonds -1.0%; d centre -2.41 eV", "W at 3.35 10.73 21.33; 11 neighbours; moved by +0.00 +0.02 +0.01; bonds -0.4%; d centre -2.57 eV", "W at 1.12 9.22 21.09; 13 neighbours; moved by +0.00 +0.05 +0.08; bonds -0.4%; d centre -2.81 eV"]}}, "terrace's_surface_energy_J_per_m2": {"r²SCAN+rVV10": 3.865, "PBEsol": 3.574, "RPBE": 3.1, "LDA": 3.631}, "terrace's_work_function_eV": {"r²SCAN+rVV10": 4.97, "PBEsol": 4.9, "RPBE": 4.66, "LDA": 5.06}, "bulk_lattices_ang": {"r²SCAN+rVV10": {"a": 3.168}, "PBEsol": {"a": 3.156}, "RPBE": {"a": 3.198}, "LDA": {"a": 3.142}}, "run_times": ["r²SCAN+rVV10 fit of a bulk lattice, in VASP (1 atoms): 93 s on 16 vCPUs (AMD EPYC).", "PBEsol fit of a bulk lattice, in VASP (1 atoms): 35 s on 16 vCPUs (AMD EPYC).", "RPBE fit of a bulk lattice, in VASP (1 atoms): 32 s on 16 vCPUs (AMD EPYC).", "LDA fit of a bulk lattice, in VASP (1 atoms): 31 s on 16 vCPUs (AMD EPYC).", "PBEsol relaxation of a slab, in VASP, 2 runs (41 to 56 atoms): 902 to 1,824 s each on 32 vCPUs (AMD EPYC).", "r²SCAN+rVV10 single point of a slab, in VASP, 2 runs (41 to 56 atoms): 729 to 5,488 s each on 32 vCPUs (AMD EPYC).", "PBEsol relaxation of a slab, in VASP, 9 runs (4 to 12 atoms): 113 to 1,343 s each on 16 vCPUs (AMD EPYC, Intel Xeon).", "r²SCAN+rVV10 single point of a slab, in VASP, 9 runs (4 to 12 atoms): 396 to 3,182 s each on 16 vCPUs (AMD EPYC, Intel Xeon).", "PBEsol single point of a slab, in VASP, 3 runs (41 to 56 atoms): 1,476 to 2,823 s each on 32 vCPUs (AMD EPYC).", "PBEsol single point of a slab, in VASP, 9 runs (4 to 12 atoms): 134 to 1,195 s each on 16 vCPUs (AMD EPYC, Intel Xeon).", "RPBE single point of a slab, in VASP (56 atoms): 2,468 s on 32 vCPUs (AMD EPYC).", "RPBE single point of a slab, in VASP, 9 runs (4 to 12 atoms): 177 to 1,375 s each on 16 vCPUs (AMD EPYC, Intel Xeon).", "LDA single point of a slab, in VASP (56 atoms): 3,500 s on 32 vCPUs (AMD EPYC).", "LDA single point of a slab, in VASP, 9 runs (4 to 12 atoms): 132 to 1,572 s each on 16 vCPUs (AMD EPYC)."]}